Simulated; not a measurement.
{"guest": "Cl", "face": "C54-TiSi₂(131)", "about": "Cl in place of Si, from the face inwards. That bears on whether it gathers at the face of a growing film of TiSi2, or is buried in it. The face was cut from the crystal with a = 4.81, b = 8.27, c = 8.54 Å, with Si and Ti outermost.", "method": "Plane-wave PAW DFT in VASP 6.6.1, with its usual datasets at 450 eV. rev-vdW-DF2 made the structures, from the proposals of the learned potential PET-MAD. RPBE, BEEF-vdW and r²SCAN+rVV10 are single points on those, with all lengths scaled to each one's own lattice. The face is an ideal one, in a small cell with no other defect, and energies are electronic unless they say otherwise. The slab is Ti20Si40, 9.8 Å thick with its lowest 18 atoms held, in a cell of 0.74 nm² by 23.3 Å. Its k-mesh is 3×2 shifted for structures and 4×4 shifted for energies, which are extrapolated from a Gaussian smearing of 0.2 eV, and have a dipole correction. The slab's runs have no spin, and each state was tested for a magnet from one start in rev-vdW-DF2. Against rev-vdW-DF2's, lengths are +0.7% in RPBE, -0.1% in BEEF-vdW, -0.4% in r²SCAN+rVV10. The guest is counted from HCl less ½ H2, in the gas, and the atom that it replaces from solid Si, which needn't be in equilibrium with this compound.", "search": "One Si atom was replaced in each of 4 of its planes. At each site, PET-MAD relaxed 32 starts up to 1.5 Å off the site, and DFT the lowest one or two that stayed within 2.4 Å of it and left the other atoms on theirs. Any structure in which whole planes of the film had slid was set aside, even if lower, since these values are for the unfaulted film. The guest may be lower between the atoms, on top of the face, or where a neighbour has filled the site, none of which is sought here, and nor is any barrier.", "known_errors": ["Our check against measurements, mostly quoted ones, had only lone atoms in pure metals, with no halogen and only two on a lattice site. It added the interstitials' zero-point energies. For the deepest H's energy against the enthalpy of solution in the bulk, in 14 cases (H), rev-vdW-DF2 was off by a mean 0.11 eV (24% of their mean size), and by 21% in the changes between them, which met our mark. The first figure is 42% in RPBE, 52% in BEEF-vdW and 23% in r²SCAN+rVV10. For the face's state against the deepest, beside the enthalpy of segregation, in 15 cases (C, S, Si and H), rev-vdW-DF2 was off by a mean 0.29 eV (23% of their mean size), and by 56% in the changes between them, which missed our mark. The first figure is 25% in RPBE, 25% in BEEF-vdW and 30% in r²SCAN+rVV10. Those on a lattice site were off by 0.70 eV (50%) and 0.75 eV (79%), against measurements that we had marked beforehand as weak.", "In random samples, the differences between a case's states and tops moved by a mean 0.01 eV (1% of their mean size) and at most 0.10 eV, in 174 cases, with two more k-points each way in rev-vdW-DF2. Lone atoms' formation energies then moved by a mean 0.01 eV (1% of their mean size) and at most 0.14 eV, in 171 cases. The Bader charges' grid wasn't tested.", "Our DFT code, a second code with its own datasets, differed on the energies between states and tops by a mean 0.02 eV (1% of their mean size) and at most 0.14 eV, in 122 cases, and in r²SCAN+rVV10 by a mean 0.02 eV (1% of their mean size) and at most 0.15 eV, in 122 cases. It didn't repeat the formation energies.", "On lattice sites, a larger slab moved those differences in rev-vdW-DF2 by a mean 0.11 eV (13% of their mean size) and at most 0.53 eV, in 18 cases, and the formation energies by a mean 0.09 eV (5% of their mean size) and at most 0.59 eV, in 20 cases.", "Between the atoms, a larger slab moved those differences in rev-vdW-DF2 by a mean 0.08 eV (4% of their mean size) and at most 0.37 eV, in 9 cases, and the formation energies by a mean 0.05 eV (4% of their mean size) and at most 0.20 eV, in 9 cases.", "With three times the starts, on the same potential, 1 of 119 states and 1 of 15 tops were new or over 0.05 eV lower."], "sites": [{"site_under_the_outermost_atoms_Å": 0.0, "the_guest_lies": "beside or over the vacancy, rather than in it", "formation_energy_eV": {"rev-vdW-DF2": -1.62, "RPBE": -1.27, "BEEF-vdW": -1.59, "r²SCAN+rVV10": -1.77, "range": "0.50 eV, 32% of their mean size", "signs": "agree"}, "energy_over_that_at_4.6_Å_eV": {"rev-vdW-DF2": -3.17, "RPBE": -3.56, "BEEF-vdW": -3.59, "r²SCAN+rVV10": -3.5, "range": "0.42 eV, 12% of their mean size", "signs": "agree"}, "in_rev-vdW-DF2": {"move_off_the_site_Å": 2.17, "height_over_the_clean_face's_outermost_atoms_Å": 1.51, "nearest_neighbours_Å": {"Ti": [2.41, 2.45]}, "bader_charge_e": -0.67, "largest_move_of_a_film_atom_Å": 0.14, "it_and_its_neighbours_Å": "Cl 0.00 0.00 1.51; Ti 1.57 -0.98 -0.02; Ti -0.43 1.35 -0.49"}}, {"site_under_the_outermost_atoms_Å": 0.5, "the_guest_lies": "beside or over the vacancy, rather than in it", "formation_energy_eV": {"rev-vdW-DF2": 0.31, "RPBE": 0.65, "BEEF-vdW": 0.38, "r²SCAN+rVV10": 0.23, "range": "0.42 eV, 107% of their mean size", "signs": "agree"}, "energy_over_that_at_4.6_Å_eV": {"rev-vdW-DF2": -1.24, "RPBE": -1.64, "BEEF-vdW": -1.62, "r²SCAN+rVV10": -1.49, "range": "0.40 eV, 27% of their mean size", "signs": "agree"}, "in_rev-vdW-DF2": {"move_off_the_site_Å": 1.81, "height_over_the_clean_face's_outermost_atoms_Å": 1.02, "nearest_neighbours_Å": {"Ti": [2.56, 2.75], "Si": [2.74]}, "bader_charge_e": -0.69, "largest_move_of_a_film_atom_Å": 1.18, "it_and_its_neighbours_Å": "Cl 0.00 0.00 1.02; Ti -1.94 1.25 -0.09; Si 0.38 2.41 -0.24; Ti 2.13 -0.73 -0.56"}}, {"site_under_the_outermost_atoms_Å": 2.8, "the_guest_lies": "in the site", "formation_energy_eV": {"rev-vdW-DF2": 1.57, "RPBE": 2.35, "BEEF-vdW": 2.08, "r²SCAN+rVV10": 1.79, "range": "0.78 eV, 40% of their mean size", "signs": "agree"}, "energy_over_that_at_4.6_Å_eV": {"rev-vdW-DF2": 0.02, "RPBE": 0.06, "BEEF-vdW": 0.07, "r²SCAN+rVV10": 0.07, "range": "0.05 eV, of values near zero", "signs": "too near zero to tell"}, "in_rev-vdW-DF2": {"move_off_the_site_Å": 0.03, "height_over_the_clean_face's_outermost_atoms_Å": -2.8, "nearest_neighbours_Å": {"Ti": [2.49, 2.53, 2.53, 2.71, 2.76], "Si": [2.75, 2.78, 2.93, 2.93, 2.95]}, "bader_charge_e": -0.81, "largest_move_of_a_film_atom_Å": 0.39, "it_and_its_neighbours_Å": "Cl 0.00 0.00 -2.80; Ti 0.65 -1.66 -4.54; Ti -1.37 -0.59 -0.77; Ti -1.38 2.06 -2.31; Ti 2.71 0.04 -2.80; Si 1.50 2.24 -2.26; Ti -1.36 0.67 -5.12; Si -0.84 -2.58 -2.22; Si -2.93 0.07 -2.91; Si 1.41 0.70 -5.28; Si 1.29 -0.56 -0.21"}}, {"site_under_the_outermost_atoms_Å": 4.6, "the_guest_lies": "in the site", "formation_energy_eV": {"rev-vdW-DF2": 1.55, "RPBE": 2.29, "BEEF-vdW": 2.0, "r²SCAN+rVV10": 1.73, "range": "0.74 eV, 39% of their mean size", "signs": "agree"}, "in_rev-vdW-DF2": {"move_off_the_site_Å": 0.06, "height_over_the_clean_face's_outermost_atoms_Å": -4.53, "nearest_neighbours_Å": {"Ti": [2.49, 2.51, 2.67, 2.68, 2.76], "Si": [2.79, 2.82, 2.85, 2.93, 2.94]}, "bader_charge_e": -0.8, "largest_move_of_a_film_atom_Å": 0.38, "it_and_its_neighbours_Å": "Cl 0.00 0.00 -4.53; Ti 0.68 2.31 -5.15; Ti -1.37 -2.02 -5.14; Ti -1.41 -0.60 -2.34; Ti 2.68 -0.04 -4.59; Ti -1.38 0.61 -6.84; Si 1.37 -0.70 -2.20; Si 1.53 -2.26 -5.25; Si -0.86 1.89 -2.58; Si -2.93 0.01 -4.60; Si 1.37 0.66 -7.04"}}], "doubts": ["Some of these results are doubtful; see the notes after them."], "notes_on_the_results": {"doubts": ["The state at 0.5 Å isn't the lowest that was found. A structure with the guest over 2.4 Å from the site lies 0.77 eV lower, in rev-vdW-DF2 on the structures' mesh, and such structures weren't sought for themselves."]}, "run_times": ["rev-vdW-DF2 single points on a crystal at several volumes in VASP, 2 runs (2 to 6 atoms): 395 to 784 s each on 16 vCPUs (AMD EPYC).", "RPBE single points on a crystal at several volumes in VASP, 2 runs (2 to 6 atoms): 23 to 281 s each on 16 vCPUs (AMD EPYC).", "BEEF-vdW single points on a crystal at several volumes in VASP, 2 runs (2 to 6 atoms): 395 to 917 s each on 16 vCPUs (AMD EPYC).", "r²SCAN+rVV10 single points on a crystal at several volumes in VASP, 2 runs (2 to 6 atoms): 367 to 1,004 s each on 16 vCPUs (AMD EPYC).", "a search with the learned potential PET-MAD, 5 runs (60 atoms): 53 to 69 s each on 16 vCPUs (AMD EPYC).", "rev-vdW-DF2 relaxation of a slab in VASP, with the learned potential PET-MAD choosing the steps, 8 runs (60 atoms): 721 to 2,332 s each on 16 vCPUs (AMD EPYC, Intel Xeon).", "rev-vdW-DF2 single point on a slab in VASP, with Bader's charges by critic2, 5 runs (60 atoms): 597 to 1,476 s each on 16 vCPUs (AMD EPYC, Intel Xeon).", "RPBE, BEEF-vdW and r²SCAN+rVV10 single points on a slab in VASP, 5 runs (60 atoms): 2,307 to 4,467 s each on 16 vCPUs (AMD EPYC, Intel Xeon).", "rev-vdW-DF2 test for spin in VASP, 5 runs (60 atoms): 1,541 to 3,594 s each on 16 vCPUs (AMD EPYC, Intel Xeon).", "rev-vdW-DF2 relaxation of a molecule, and its single points in four functionals, in VASP, 2 runs (2 atoms): 132 to 182 s each on 16 vCPUs (AMD EPYC)."]}